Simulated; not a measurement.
{"formula": "CsPdHCl6", "space_group": "P-1", "property": "Bader charges", "method": {"name": "r²SCAN+rVV10, with Bader's analysis of the density", "program": "our DFT code", "known_error": "In our tests on over 100 crystals, our DFT code's and VASP's mean charges of an element differed by 0.01 e in the median, and by about 0.3 e at most, in perchlorates, where our DFT code's match a calculation with all the electrons."}, "notes": ["Sites are numbered by element in the order of the structure's list, and are given only where an element's atoms differ by 0.05 e or more.", "A Bader charge is not an oxidation state: in a salt it's usually smaller, and in an alloy it also counts how the atoms share the space.", "Our own script averages the atoms' charges, and gives any maximum of the density on a bond between two like atoms of a non-metal or metalloid to those atoms.", "The remaining notes are on the crystal's structure and ground state.", "In our tests on compounds of Rh, Ir, Pd, Pt or Au with oxygen or a halogen, the gap in r²SCAN+rVV10 was typically 30 to 50% narrower than HSE06's, which may itself be too wide."], "caution": "The crystal's structure or ground state is in some doubt; see the notes after the results.", "structure": {"cell": {"a": 5.938, "b": 6.181, "c": 6.386, "alpha": 77.5, "beta": 77.07, "gamma": 92.42}, "sites": [["Cs", "1a", 0, 0, 0], ["Pd", "1h", 0.5, 0.5, 0.5], ["H", "1g", 0, 0.5, 0.5], ["Cl", "2i", 0.2732, 0.5528, 0.8291], ["Cl", "2i", 0.1736, 0.3313, 0.4314], ["Cl", "2i", 0.42, 0.8431, 0.3101]], "relaxed_in": "r²SCAN+rVV10", "starting_structure": "a calculated one from the Alexandria database"}, "values": {"mean_charges_e": {"Cs": 0.89, "Pd": 1.05, "H": 0.43, "Cl": -0.39}, "charges_of_unlike_sites_e": {"Cl1": -0.43, "Cl2": -0.32, "Cl3": -0.44}, "mean_basin_volumes_Å3": {"Cs": 36.4, "Pd": 12.6, "H": 2.4, "Cl": 28.4}}, "ground_state": {"method": "r²SCAN+rVV10", "program": "our DFT code", "energy_above_hull_meV_per_atom": 45, "magnetic_order": "none"}, "notes_on_the_results": {"notes": ["The remaining notes are on the crystal's structure and ground state.", "The crystal's relaxation moved far from the starting structure."]}, "run_times": {"this_property": ["Our DFT code, r²SCAN+rVV10 single point with Bader charges (9 atoms, 180 k-points): 17 s on 16 vCPUs (Intel Xeon)."]}}